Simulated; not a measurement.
{"formula": "Cs3ZnH5", "space_group": "I4/mcm", "property": "point defect", "of": {"defect": "Mg on Zn's site"}, "method": {"name": "r²SCAN supercell at one k-point, searched from several starting structures in PBEsol, corrected for its size, and set against HSE06's band edges", "program": "VASP 6.6.1, with our DFT code for the band edges and the permittivity, and pydefect 0.10.1 for the correction"}, "notes": ["Charges from +2 to −2 were calculated, in a supercell of 72 atoms whose images lie 11.7 Å apart. There, at one mean-value k-point, away from Γ, VASP relaxed 16 defect structures with PBEsol, and then, with r²SCAN, the best at each charge that the defect held. A relaxation stops, often at its first step in the second functional, once it is predicted to gain under 4 meV more in the first or 8 meV in the second, and that gain is counted. One that runs out of steps may have up to 50 meV left. The size correction (after Kumagai and Oba) uses a static permittivity of 8.0 to 8.6 by axis.", "The remaining notes are on the crystal's structure and ground state.", "The gap in r²SCAN is typically 20 to 30% too narrow, by our tests."], "caution": "Some of these results are doubtful; see the notes after them.", "values": {"host_band_gap_eV": 3.71, "stable_charges": [2, 0], "transition_levels": [{"charges": "+2/0", "above_valence_band_eV": 0.76, "below_conduction_band_eV": 2.95}], "formation_energy_with_fermi_level_at_valence_band_top_eV": {"+2": -1.48, "0": 0.03}, "formation_energy_with_fermi_level_in_mid_gap_eV": 0.03, "growth_for_these_energies": {"chemical_potentials_from_elements_at_0_K_eV": {"Mg": -0.25, "Zn": -0.31}, "in_equilibrium_with": ["elemental Cs", "solid Cs₂ZnH₄ from the Materials Project", "solid Cs₃MgH₅ from the Materials Project"]}}, "structure": {"cell": {"a": 8.246, "c": 12.206}, "sites": [["Cs", "4a", 0, 0, 0.25], ["Cs", "8h", 0.1781, 0.6781, 0], ["Zn", "4b", 0, 0.5, 0.25], ["H", "4c", 0, 0, 0], ["H", "16l", 0.1149, 0.6149, 0.3297]], "relaxed_in": "r²SCAN", "starting_structure": "a calculated one from the Materials Project"}, "ground_state": {"method": "r²SCAN", "program": "our DFT code", "energy_above_hull_meV_per_atom": 0, "magnetic_order": "none"}, "notes_on_the_results": {"notes": ["Aligned by the mean electrostatic potential, HSE06's valence-band top lies 0.46 eV below r²SCAN's, and its conduction-band bottom 0.15 eV above r²SCAN's, whose gap is 3.10 eV with the supercell's settings. Unless it is said below, a deep level stays put while those edges move, so its depth changes by that edge's shift.", "The level (+2/0) takes more than one electron at once (negative U), and there the charge +1 lies 1.42 eV higher.", "At a charge of 0, it has 4 H at 1.85 Å, where Zn had 4 H at 1.66 Å. At a charge of +2, it has 4 H at 1.81 to 1.98 Å, where Zn had 4 H at 1.66 Å (of which 2 H are now 2.55 to 2.65 Å away), and lies 2.0 Å off the site, and one H atom has moved 2.5 Å off its site, and two H have formed a bond of 0.77 Å.", "By these energies the crystal can't form from H₂ at 1000 K and 1 bar (−0.71 eV for H), so the growth that needs the least of that gas is taken, whether or not it is the best.", "With the Fermi level at the valence-band top, the formation energy is 0.70 eV at a charge of +1. By these runs that charge is never stable.", "With the Fermi level less than 0.74 eV above the valence-band top its energy is below zero, so it would form until it had pushed the Fermi level back.", "At a charge of +2 it has moved so far that it is really an interstitial beside a vacancy. An electron that might trap itself beside it wasn't sought. This Mg has no valence electron left to give once the defect's charge is 0, so at +2 the further holes are on the host's atoms. Only the nearest neighbours are listed, so longer bonds may be left out. HSE06 often makes so wide a gap too narrow, by a few tenths of an eV or, in the widest, by over 2 eV, so levels may lie further from one edge or both than is given, and one just inside the true gap may be missed. The edges' error also passes into the formation energies of charged states, and of those with a shallow or localised carrier."], "on_the_method": {"known_error": "This sort of defect wasn't checked systematically, but donors' levels deeper than 0.1 eV were 0.4 eV from measured ones on average, and anion vacancies' 0.6 eV; formation energies were 0.5 eV off for Schottky and Frenkel pairs, nearly all in halides, and a like calculation of neutral oxygen vacancies was 0.8 eV off."}}, "run_times": {"this_property": ["Our DFT code, r²SCAN single point (18 atoms, 3×3×3 k-mesh): 7 s on 4 vCPUs (AMD EPYC).", "Our DFT code, HSE06 single point (18 atoms, 16 k-points): 36 s on 16 vCPUs (AMD EPYC).", "Our DFT code, r²SCAN single point with band energies (18 atoms, 75 k-points, bands at 4 k-points): 10 s on 4 vCPUs (AMD EPYC).", "Our DFT code, r²SCAN DFPT Γ-point phonons, permittivity and Born charges with their ground state (18 atoms, 3×3×3 k-mesh, further k-points of its own for the field's response): 28 s on 16 vCPUs (AMD EPYC).", "pydefect, finite-size charge corrections, 21 runs: 2 to 5 s each on 4 vCPUs, summing to 56 s.", "Its runs, timed or not, include those on the perfect crystal, and any on an element, but not those behind its hull of competing phases."]}}